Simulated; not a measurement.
{"formula": "Au3InGa2", "space_group": "P2_1/m", "property": "Mössbauer parameters", "of": {"nucleus": "197Au"}, "method": {"name": "r²SCAN", "program": "dft", "known_error": "Those of linear gold(I) were 11 to 38% too small, and those of square-planar gold(III) up to 1.9 mm/s off, most of all where the measured one is near zero."}, "notes": ["Spin–orbit coupling is left out, which can move the gradients at and beside Au and In. In our tests it moved some heavy elements' by next to nothing, and Bi's in Bi₂Se₃ by over half.", "The line was fitted to shifts from −1.47 to +2.45 mm/s, so one outside that range may be further off."], "structure": {"cell": {"a": 6.528, "b": 4.302, "c": 8.491, "beta": 95.46}, "sites": [["Au", "2e", 0.1727, 0.25, 0.1565], ["Au", "2e", 0.2079, 0.25, 0.4899], ["Au", "2e", 0.3026, 0.25, 0.8435], ["In", "2e", 0.5859, 0.25, 0.3465], ["Ga", "2e", 0.6973, 0.25, 0.9798], ["Ga", "2e", 0.924, 0.25, 0.6868]], "relaxed_in": "r²SCAN", "starting_structure": "a calculated one from the Alexandria database"}, "values": {"sites": {"Au1": {"isomer_shift_mm_per_s": null, "quadrupole_splitting_mm_per_s": 2.75, "Vzz_1e21_V_per_m2": 25.6, "asymmetry": 0.26, "Vzz_axis": "at 75° to its shortest bond (to Ga)"}, "Au2": {"isomer_shift_mm_per_s": null, "quadrupole_splitting_mm_per_s": -1.46, "Vzz_1e21_V_per_m2": -13.2, "asymmetry": 0.5, "Vzz_axis": "along c (towards a neighbouring Au)"}, "Au3": {"isomer_shift_mm_per_s": null, "quadrupole_splitting_mm_per_s": 1.54, "Vzz_1e21_V_per_m2": 14.0, "asymmetry": 0.47, "Vzz_axis": "at 89° to its shortest bond (to Ga)"}}}, "ground_state": {"method": "r²SCAN", "program": "dft", "energy_above_hull_meV_per_atom": 58, "magnetic_order": "none"}, "notes_on_the_results": {"notes": ["The parameters are for atoms at rest. Velocities are for the γ ray of 77.3 keV. The splitting has the sign of eQVzz, for the ground level's tabulated quadrupole moment Q of +547 mb (Stone, IAEA, INDC(NDS)-0833, 2021). A site's number counts its element's sites in the structure's order.", "At Au1 the isomer shift comes out as +2.95 mm/s.", "At Au2 the isomer shift comes out as +2.92 mm/s.", "At Au3 the isomer shift comes out as +3.45 mm/s.", "By Löwdin's projections in the DFT code, Au1's d orbitals hold 9.63 electrons, and dxy + dx²−y² − (dxz + dyz)/2 − dz² is −0.09, with z along the axis of Vzz; Au2's d orbitals hold 9.61 electrons, and dxy + dx²−y² − (dxz + dyz)/2 − dz² is +0.01, with z along the axis of Vzz; Au3's d orbitals hold 9.59 electrons, and dxy + dx²−y² − (dxz + dyz)/2 − dz² is −0.02, with z along the axis of Vzz. These counts move charge from anions to cations, so they compare only between sites with like neighbours, and to about 0.03 electron. A positive imbalance makes Vzz more positive, but uneven p orbitals, which aren't counted, often outweigh it.", "The isomer shift is against a source in Pt, from the density at the nucleus by a straight line that is fitted to the measured shifts of 12 sites. It misses those by nearly a fifth of their range, so the shift isn't given as a value."]}, "run_times": {"this_property": ["r²SCAN single point with electric field gradients (12 atoms, 800 k-points): 41 s on 16 vCPUs (Intel Xeon).", "r²SCAN single point with electric field gradients on a coarser k-mesh as a check (12 atoms, 360 k-points): 56 s on 4 vCPUs (Intel Xeon).", "r²SCAN single point (12 atoms, 360 k-points): 18 s on 16 vCPUs (AMD EPYC).", "Together these used 19 vCPU-minutes."]}}